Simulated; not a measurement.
{"formula": "CaCuSi3", "space_group": "I4mm", "property": "optical response and colour of a metal", "method": {"name": "r²SCAN", "program": "dft", "known_error": "In our tests on 21 metals, its reflectance near 633 nm missed the measured one by 4 percentage points in the median, but by 19 to 28 in copper, TiN and AuAl₂, and in an earlier test by 38 in VN."}, "notes": ["The spectrum is that of independent particles, without local fields or spin–orbit coupling. The free electrons' damping isn't calculated, but taken as 0.1 eV. The transitions between bands are smeared by 0.1 eV, and their lifetimes, which would smooth peaks and dips, are left out.", "A reflectance is a flat surface's at normal incidence, and the colour is that of its mirror reflection in daylight. They and ε are means over polarisations. The film is free-standing and has that mean ε, and the sunlight is AM1.5G. The sphere is far smaller than the wavelength, and a value for a range is a mean over photon energy.", "r²SCAN puts the filled d bands of Cu too high, so any transitions from them begin too low, in a true metal by some tenths of an eV.", "The lowest plasmon is taken as the first energy at which ε₁ rises through zero with an ε₂ under 2, or under 5 if that zero is sharp. The strongest peak of energy loss can lie far higher. Over 8 eV ε₁ often grazes zero, so the plasmon can be many eV wide, and another zero could have counted. Its energy hasn't been tested against measurement."], "values": {"unscreened_plasma_energy_of_free_electrons_eV": 5.76, "least_unscreened_plasma_energy_over_polarisations_eV": 2.65, "polarisation_of_plasmon_and_onset": "across c", "lowest_plasmon_eV": 15.9, "interband_onset_eV": null, "reflectance_percent": {"450 nm": 59, "550 nm": 57, "633 nm": 55, "650 nm": 55}, "permittivity_at_633_nm": {"ε1": 4.5, "ε2": 24}, "interband_ε2": {"0.5 eV": 29, "0.75 eV": 18, "1 eV": 13, "1.25 eV": 15, "1.5 eV": 22, "2 eV": 23, "3 eV": 20, "5 eV": 7.4}, "colour_CIELAB": {"L*": 80, "a*": -2, "b*": -2, "C*": 3}, "sunlight_absorbed_by_an_opaque_piece_percent": 41, "daylight_through_a_10_nm_film_percent": 17, "width_of_hyperbolic_range_eV": 0.27, "absorption_of_a_small_sphere_in_water_um2_per_um3": {"400 to 700 nm": 9.2, "700 to 1350 nm": 4.4}, "mean_interband_ε2_from_800_to_2500_nm": 18}, "structure": {"cell": {"a": 4.162, "c": 9.708}, "sites": [["Ca", "2a", 0, 0, 0], ["Cu", "2a", 0, 0, 0.3685], ["Si", "2a", 0, 0, 0.6095], ["Si", "4b", 0, 0.5, 0.2479]], "relaxed_in": "r²SCAN", "starting_structure": "a calculated one from the Open Quantum Materials Database"}, "ground_state": {"method": "r²SCAN", "program": "dft", "energy_above_hull_meV_per_atom": 100, "magnetic_order": "none"}, "notes_on_the_results": {"notes": ["The free electrons' plasma energy is 5.76 eV (6.8 across c and 2.7 along c). The plasmon is given for light polarised across c, where the crystal conducts best. That polarisation's ε₁ first rises through zero at 1.36 eV, but with an ε₂ of 24 that is too damped to count as a plasmon. The lowest zero that is sharp, or has little loss, is the plasmon at 15.90 eV.", "Up to 8 eV, the mean ε₂ of the transitions between bands has a local peak of 27 at 2.4 eV. For light polarised across c, the ε₂ of the transitions between bands is already over 1 at 0.3 eV, the lowest energy that is looked at, so no onset is given. A clear window, in which it stays under 1 just above the plasmon, is looked for only where the plasmon lies under 5 eV.", "At 633 nm, by axis, ε is −1.2 + 30i across c and 16 + 11i along c. Depending on the polarisation, it reflects 61% across c and 42% along c, a contrast of 19 points.", "The absorption of a small sphere of it in water has no strong, clear peak between 0.5 and 5 eV, but rises to 72 μm² per μm³ by 5 eV. The sphere's plasmon needs ε₁ near −3.5 and a small ε₂.", "From 0.79 eV to 1.06 eV the crystal is hyperbolic: ε₁ is negative for one polarisation and positive for another, and in both larger in size than ε₂. The loss matters least at 0.98 eV, where ε is −29 + 21i across c and 11 + 8.3i along c. Its lower end is set by the positive ε₁, and just beyond it ε is 8.9 + 9.0i along c. Its upper end is set by the negative ε₁, and just beyond it ε is −19 + 20i across c."]}, "run_times": {"this_property": ["r²SCAN single point with independent-particle optics (5 atoms, 864 k-points, 54 bands, k·p interpolation between the k-points): 51 s on 4 vCPUs (AMD EPYC)."]}}